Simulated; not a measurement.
{"formula": "C12H9Cl4N2O2", "space_group": "P-1", "property": "band gap", "method": {"name": "HSE06, without phonons or spin–orbit coupling, but for the values that name the coupling", "program": "dft", "known_error": ""}, "notes": ["Coordinates of k are in the reciprocal axes of the conventional cell."], "structure": {"cell": {"a": 6.943, "b": 9.441, "c": 10.986, "alpha": 106.99, "beta": 89.33, "gamma": 109.43}, "sites": [["C", "2i", 0.0112, 0.1918, 0.4607], ["C", "2i", 0.0349, 0.5702, 0.3419], ["C", "2i", 0.1392, 0.2526, 0.573], ["C", "2i", 0.1433, 0.7515, 0.5534], ["C", "2i", 0.1747, 0.6325, 0.4511], ["C", "2i", 0.2487, 0.4376, 0.7867], ["C", "2i", 0.2649, 0.0595, 0.9769], ["C", "2i", 0.2812, 0.9087, 0.9731], ["C", "2i", 0.2945, 0.1803, 0.0881], ["C", "2i", 0.31, 0.8921, 0.0986], ["C", "2i", 0.3505, 0.1701, 0.2111], ["C", "2i", 0.3432, 0.0142, 0.2095], ["H", "2i", 0.0385, 0.1014, 0.3835], ["H", "2i", 0.0375, 0.4722, 0.2615], ["H", "2i", 0.1659, 0.3895, 0.8586], ["H", "2i", 0.2376, 0.7953, 0.6435], ["H", "2i", 0.2651, 0.2149, 0.5887], ["H", "2i", 0.29, 0.5652, 0.8176], ["H", "2i", 0.337, 0.4807, 0.3908], ["H", "2i", 0.384, 0.4039, 0.7701], ["H", "2i", 0.4289, 0.628, 0.5387], ["O", "2i", 0.2648, 0.8017, 0.8712], ["O", "2i", 0.3868, 0.2838, 0.3117], ["N", "2i", 0.1139, 0.371, 0.6671], ["N", "2i", 0.3299, 0.5786, 0.458], ["Cl", "2i", 0.1962, 0.0751, 0.8333], ["Cl", "2i", 0.2617, 0.353, 0.0884], ["Cl", "2i", 0.2883, 0.706, 0.1], ["Cl", "2i", 0.3659, 0.9862, 0.3562]], "relaxed_in": "r²SCAN+rVV10", "starting_structure": "a measured one from the Crystallography Open Database"}, "values": {"band_gap_eV": 1.24, "gap_type": "indirect, but nearly direct", "valence_top_at": "zone-boundary point k = (0.5, 0, 0)", "conduction_bottom_at": "zone-boundary point k = (0.5, −0.5, 0)", "least_direct_gap_eV": 1.27, "least_direct_gap_at": "zone-boundary point k = (0.5, −0.5, 0)", "band_gap_with_spin_orbit_eV": 1.24}, "ground_state": {"method": "r²SCAN+rVV10", "program": "dft", "energy_above_hull_meV_per_atom": 302, "band_gap_eV": 0.9, "magnetic_order": "none"}, "notes_on_the_results": {"notes": ["Spin–orbit coupling doesn't change the gap in r²SCAN on this structure, and so is taken not to change HSE06's.", "The remaining notes are on the crystal's structure and ground state.", "Its volume ends 5% smaller than in the measured structure from which it began. The calculation leaves out thermal and zero-point expansion."]}, "run_times": {"this_property": ["HSE06 single point with band energies (58 atoms, 16 k-points, bands at 4 k-points): 50 s on 32 vCPUs (Intel Xeon).", "r²SCAN single point, 2 runs (58 atoms): 17 s (16 k-points) and 27 s (72 k-points) on 16 vCPUs (Intel Xeon).", "r²SCAN single point with band energies, 2 runs (58 atoms, 48 k-points): 31 s (bands at 136 k-points) and 41 s (bands at 29 k-points) on 16 vCPUs.", "r²SCAN+SOC single point with band energies (58 atoms, 30 k-points, with a search for the band edges over many further k-points): 87 s on 16 vCPUs (Intel Xeon).", "Together these used 81 vCPU-minutes.", "Of these, the runs added for a study of the band edges with spin–orbit coupling (methods run: r²SCAN, r²SCAN+SOC) used 54 vCPU-minutes.", "A calculation may also rest on runs that weren't added for it."]}}